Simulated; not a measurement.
{"formula": "C22H34Cu2I2O4S4", "space_group": "C2/m", "property": "orbital make-up of the electronic states", "method": {"name": "r²SCAN+rVV10, with Löwdin's projections of the states", "program": "our DFT code", "known_error": "In our tests on 61 crystals, our DFT code and VASP agreed within 0.05 eV on a centre and 1 point on a share nine times in ten, but another choice of orbitals often changes a share by 10 to 60% of itself, and typically moves a centre by 0.1 eV, or by 0.3 for an early metal's d and 0.7 for a metal's p."}, "notes": ["Our DFT code projects the states on free atoms' orbitals, made orthogonal by Löwdin's method, and our own script averages over energy, so counts and shares are approximate.", "A shell's centre is the mean energy of the middle 80% of its filled states, over all its element's atoms, and its marks are the means around their 10% and 90% points. Its count includes its share of the bonds, so a formally empty shell has one too.", "Energies are from the valence-band top, and states are counted down to −12 eV. A shell may have gaps between its marks, so its centre is a mean and needn't be a level. Weight in a distant band can pull a mark far out, and the centre too.", "The shares of the highest filled and the lowest empty state are means over any states that are degenerate with them. Those within 0.3 eV can differ, since a flatter band nearby can outweigh that state.", "The rest of the states lies in shells that aren't named, such as most elements' outer s, or in no orbital, as between the atoms. Most metals' empty p shells aren't projected on, so their neighbours' counts and shares take in part of that weight.", "These states are calculated without spin–orbit coupling, which would split I 5p.", "The remaining notes are on the crystal's structure and ground state.", "r²SCAN binds monovalent Cu in halides too weakly against divalent Cu and the metal, by 0.3 to 0.5 eV for each Cu atom in our tests against measurement. So it makes the real CuCl, CuBr and CuI unstable, and halides with less Cu too stable.", "r²SCAN+rVV10 puts Cu's and Ag's filled d levels too high, so such a compound's gap is typically 0.6 to 1.1 eV too narrow, and can close."], "caution": "Some of these results are doubtful; see the notes after them.", "structure": {"cell": {"a": 8.159, "b": 18.673, "c": 9.286, "beta": 106.4}, "sites": [["Cu", "4i", 0.1692, 0, 0.5552], ["H", "4g", 0, 0.3685, 0], ["H", "8j", 0.0825, 0.1491, 0.1324], ["H", "8j", 0.0846, 0.3668, 0.7806], ["H", "8j", 0.102, 0.4439, 0.6772], ["H", "8j", 0.0769, 0.1559, 0.627], ["H", "8j", 0.1932, 0.1954, 0.0208], ["H", "8j", 0.2156, 0.2389, 0.3716], ["H", "8j", 0.159, 0.2628, 0.7567], ["H", "8j", 0.2095, 0.1305, 0.8027], ["C", "4g", 0, 0.4267, 0], ["C", "8j", 0.01, 0.4624, 0.8708], ["C", "8j", 0.0252, 0.418, 0.7414], ["C", "8j", 0.0806, 0.1972, 0.0637], ["C", "8j", 0.2361, 0.265, 0.272], ["C", "8j", 0.2087, 0.1578, 0.6984], ["O", "8j", 0.086, 0.2608, 0.1493], ["S", "8j", 0.1765, 0.3974, 0.4017], ["I", "4i", 0.0266, 0, 0.2598]], "relaxed_in": "r²SCAN+rVV10", "starting_structure": "a measured one from the Crystallography Open Database"}, "values": {"filled_shells": {"Cu 3d": {"electrons_per_atom": 9.8, "centre_eV": -1.37, "lower_mark_eV": -2.9, "upper_mark_eV": -0.3}, "H 1s": {"electrons_per_atom": 0.7, "centre_eV": -6.43, "lower_mark_eV": -10.5, "upper_mark_eV": -3.1}, "C 2p": {"electrons_per_atom": 2.8, "centre_eV": -6.35, "lower_mark_eV": -9.7, "upper_mark_eV": -3.1}, "O 2p": {"electrons_per_atom": 4.4, "centre_eV": -4.97, "lower_mark_eV": -9.4, "upper_mark_eV": -2.0}, "S 3p": {"electrons_per_atom": 3.9, "centre_eV": -4.08, "lower_mark_eV": -7.4, "upper_mark_eV": -1.0}, "I 5p": {"electrons_per_atom": 5.6, "centre_eV": -1.92, "lower_mark_eV": -3.5, "upper_mark_eV": -0.3}}, "shares_within_0.3_eV_of_the_valence_band_top_percent": {"Cu 3d": 56, "I 5p": 21, "S 3p": 18, "C 2p": 2, "H 1s": 1, "the rest": 2}, "shares_within_0.3_eV_of_the_conduction_band_bottom_percent": {"C 2p": 65, "S 3p": 20, "H 1s": 4, "Cu 3d": 1, "the rest": 10}, "shares_of_the_highest_filled_state_percent": {"Cu 3d": 49, "I 5p": 40, "S 3p": 8, "C 2p": 1, "H 1s": 1, "the rest": 2}, "shares_of_the_lowest_empty_state_percent": {"C 2p": 67, "S 3p": 19, "H 1s": 4, "Cu 3d": 1, "the rest": 10}}, "ground_state": {"method": "r²SCAN+rVV10", "program": "our DFT code", "energy_above_hull_meV_per_atom": 147, "magnetic_order": "none"}, "notes_on_the_results": {"notes": ["What a shell has below the lowest energy that is counted, as in the 2s bands of N, O and F, is left out, so its count can be short. That limit may run through a band here, so the marks and centres of H 1s may depend on it."]}, "run_times": {"this_property": ["Our DFT code, r²SCAN+rVV10 single point with density of states (68 atoms, 48 k-points, 448-point k-mesh for the density of states): 2.4 min on 16 vCPUs (AMD EPYC)."]}}